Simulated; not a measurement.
{"formula": "Sr2AgCuS2F2", "space_group": "P-4m2", "property": "phonon spectrum", "method": {"name": "harmonic phonons by finite displacements in r²SCAN", "program": "Our DFT code for the forces and phonopy 4.13 for the interpolation, with our own scripts for the force constants and sums", "known_error": "In our tests of r²SCAN, 11 of 136 crystals with a measured structure had an imaginary mode, and in 7 crystals whose lowest mode was at 20i to 73i cm⁻¹, VASP's lay within 9 cm⁻¹ of it."}, "notes": ["The force constants are from frozen waves at 8 distinct wavevectors, on a superlattice that is at least 11 Å across.", "The LO–TO splitting is from Born charges and ε∞ found by perturbation theory in our DFT code with r²SCAN.", "The optical frequencies at Γ are without the shift of the longitudinal modes.", "The zone's boundary is listed only where a wave doubles the cell.", "The dispersion's lines are in the reciprocal axes of the conventional cell, and run from Γ up to the wave that doubles the primitive cell. A point with * is interpolated, which is least sure for the lowest branches, and can make a real mode imaginary. At ζ = 0 the longitudinal modes have their shift for that direction.", "A negative frequency is an imaginary one.", "The remaining notes are on the crystal's structure and ground state.", "r²SCAN puts Cu's and Ag's filled d levels too high, so such a compound's gap is typically 0.6 to 1.1 eV too narrow, and can close."], "caution": "Some of these results are doubtful; see the notes after them.", "structure": {"cell": {"a": 4.007, "c": 8.908}, "sites": [["Ag", "1a", 0, 0, 0], ["Sr", "2g", 0, 0.5, 0.3386], ["Cu", "1b", 0.5, 0.5, 0], ["S", "2g", 0, 0.5, 0.8206], ["F", "1c", 0.5, 0.5, 0.5], ["F", "1d", 0, 0, 0.5]], "relaxed_in": "r²SCAN", "starting_structure": "a calculated one from the Open Quantum Materials Database"}, "values": {"has_imaginary_modes": true, "most_imaginary_frequency_cm-1": -66, "most_imaginary_at": "Γ", "highest_frequency_cm-1": 389, "optical_frequencies_at_gamma_cm-1": [-66, -66, 28, 86, 86, 100, 100, 103, 119, 119, 175, 178, 227, 227, 237, 237, 238, 265, 314, 314, 320], "highest_longitudinal_frequency_at_gamma_cm-1": 389, "frequencies_at_zone_boundary_cm-1": {"Z": [-65, -65, 39, 50, 50, 69, 73, 73, 80, 90, 90, 124, 124, 173, 227, 227, 237, 237, 237, 241, 263, 314, 314, 389], "M": [-43, -43, -29, 63, 91, 91, 115, 115, 122, 122, 172, 174, 175, 208, 208, 210, 225, 225, 242, 254, 273, 284, 344, 344], "A": [-42, -42, -28, 64, 93, 93, 114, 114, 121, 122, 171, 175, 180, 205, 208, 208, 225, 225, 247, 254, 265, 287, 344, 344], "R": [-28, 34, 58, 61, 61, 79, 93, 97, 98, 99, 100, 172, 179, 182, 203, 218, 237, 261, 264, 277, 277, 282, 304, 307], "X": [-18, 37, 57, 59, 62, 75, 90, 97, 102, 102, 107, 168, 175, 189, 209, 218, 229, 253, 267, 277, 277, 284, 304, 310]}, "dispersion_cm-1": {"(ζ, 0, 0)": {"ζ = 0": [-66, -34, 0, 0, 0, 28, 86, 86, 100, 103, 110, 119, 149, 175, 178, 227, 230, 237, 238, 265, 299, 314, 314, 320], "ζ = 1/8*": [-58, -24, 18, 25, 36, 54, 85, 85, 97, 100, 118, 124, 154, 173, 182, 227, 233, 239, 240, 264, 302, 308, 311, 319], "ζ = 1/4*": [-39, 6, 30, 50, 59, 81, 81, 90, 97, 101, 115, 148, 158, 176, 193, 225, 237, 240, 248, 266, 295, 304, 305, 315], "ζ = 3/8*": [-15, 15, 50, 63, 65, 79, 81, 90, 101, 107, 114, 160, 170, 184, 204, 220, 232, 247, 262, 270, 285, 292, 305, 311], "ζ = 1/2": [-18, 37, 57, 59, 62, 75, 90, 97, 102, 102, 107, 168, 175, 189, 209, 218, 229, 253, 267, 277, 277, 284, 304, 310]}, "(ζ, ζ, 0)": {"ζ = 0": [-66, -34, 0, 0, 0, 28, 86, 86, 100, 103, 110, 119, 149, 175, 178, 227, 230, 237, 238, 265, 299, 314, 314, 320], "ζ = 1/8*": [-54, -12, 32, 44, 54, 64, 82, 84, 94, 113, 120, 131, 154, 174, 185, 229, 235, 235, 242, 262, 302, 304, 307, 322], "ζ = 1/4": [-43, -27, 55, 64, 68, 86, 89, 90, 111, 134, 144, 144, 158, 186, 201, 224, 236, 239, 253, 267, 271, 286, 322, 331], "ζ = 3/8*": [-42, -29, -18, 64, 85, 88, 103, 113, 116, 129, 166, 166, 173, 200, 213, 217, 229, 230, 243, 258, 273, 279, 337, 340], "ζ = 1/2": [-43, -43, -29, 63, 91, 91, 115, 115, 122, 122, 172, 174, 175, 208, 208, 210, 225, 225, 242, 254, 273, 284, 344, 344]}, "(0, 0, ζ)": {"ζ = 0": [-66, -66, 0, 0, 0, 40, 86, 86, 100, 100, 108, 119, 119, 175, 227, 227, 236, 237, 237, 238, 265, 314, 314, 389], "ζ = 1/8*": [-66, -66, 16, 16, 19, 40, 85, 85, 98, 98, 105, 120, 120, 174, 227, 227, 237, 237, 237, 238, 265, 314, 314, 389], "ζ = 1/4*": [-66, -66, 30, 30, 36, 43, 83, 83, 93, 93, 99, 122, 122, 174, 227, 227, 237, 237, 237, 239, 264, 314, 314, 389], "ζ = 3/8*": [-65, -65, 39, 43, 43, 57, 77, 77, 89, 91, 91, 123, 123, 173, 227, 227, 237, 237, 237, 240, 263, 314, 314, 389], "ζ = 1/2": [-65, -65, 39, 50, 50, 69, 73, 73, 80, 90, 90, 124, 124, 173, 227, 227, 237, 237, 237, 241, 263, 314, 314, 389]}}, "density_of_states": {"bin_width_cm-1": 20, "percent_of_modes": [1, 2, 4, 8, 10, 9, 4, 3, 7, 3, 4, 9, 8, 6, 5, 4, 4, 1, 0, 0], "percent_imaginary": 8.0}, "mean_frequency_cm-1": null, "zero_point_energy_meV_per_atom": null, "vibrational_entropy_J_per_K_mol_atoms": null, "isochoric_heat_capacity_J_per_K_mol_atoms": null}, "ground_state": {"method": "r²SCAN", "program": "our DFT code", "energy_above_hull_meV_per_atom": 34, "magnetic_order": "none"}, "notes_on_the_results": {"notes": ["There are imaginary modes at 8 of the 8 wavevectors that were calculated. The lowest calculated mode is 66i cm⁻¹ at Γ. It has 37% of its kinetic energy on S, 28% on Cu, 21% on Ag and 11% on Sr, and moves the atoms mostly perpendicular to c. S moves furthest. So the crystal would distort at 0 K, unless zero-point motion prevents it. Heat can make such a structure stable, which harmonic phonons can't show.", "The sums over the modes don't count as values, since they need every mode to be real. With every imaginary mode, which is 8.0% of all, taken as a real one of the same size, the sums over the zone give a mean frequency of 166 cm⁻¹, a zero-point energy of 30.8 meV per atom, and at 298 K an entropy of 37.1 and a heat capacity of 23.3 J/(K·mol of atoms)."]}, "run_times": {"this_property": ["Our DFT code, r²SCAN single point, 13 runs (8 atoms, 256 k-points): 20 to 43 s each on 4 vCPUs (AMD EPYC), summing to 8.0 min.", "Our DFT code, r²SCAN single point, 40 runs: from 11 s (16 atoms, 128 k-points) to 55 s (32 atoms, 64 k-points) on 16 vCPUs (AMD EPYC), summing to 18 min.", "Our DFT code, r²SCAN DFPT permittivity and Born charges with their ground state (8 atoms, 100 k-points, further k-points of its own for the field's response): 61 s on 4 vCPUs (AMD EPYC).", "phonopy, phonon spectrum and thermal properties from given force constants (8 atoms): 1 s on 4 vCPUs (Intel Xeon).", "phonopy, phonon density of states from given force constants (8 atoms): 2 s on 4 vCPUs (AMD EPYC).", "phonopy, phonon dispersion from given force constants (8 atoms): 2 s on 4 vCPUs (AMD EPYC).", "Together these used 5.4 vCPU-hours."]}}